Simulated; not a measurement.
{"formula": "Mg4Pd2In", "space_group": "P6_3/mmc", "property": "Bader charges", "method": {"name": "r²SCAN, with Bader's analysis of the density", "program": "our DFT code", "known_error": "In our tests on over 100 crystals, our DFT code's and VASP's mean charges of an element differed by 0.01 e in the median, and by about 0.3 e at most, in perchlorates, where our DFT code's match a calculation with all the electrons."}, "notes": ["Sites are numbered by element in the order of the structure's list, and are given only where an element's atoms differ by 0.05 e or more.", "A Bader charge is not an oxidation state: in a salt it's usually smaller, and in an alloy it also counts how the atoms share the space.", "Our own script averages the atoms' charges, and gives any maximum of the density on a bond between two like atoms of a non-metal or metalloid to those atoms.", "Electrons between the atoms, as in an electride, count as an atom's unless the density has a maximum there."], "values": {"mean_charges_e": {"Mg": 1.52, "Pd": -2.07, "In": -1.93}, "charges_of_unlike_sites_e": {"Mg1": 1.55, "Mg2": 1.48, "Mg3": 1.53}, "mean_basin_volumes_Å3": {"Mg": 6.7, "Pd": 32.7, "In": 40.0}}, "structure": {"cell": {"a": 4.66, "c": 14.041}, "sites": [["Mg", "2a", 0, 0, 0], ["Mg", "2c", "1/3", "2/3", 0.25], ["Mg", "4f", "1/3", "2/3", 0.628], ["Pd", "4f", "1/3", "2/3", 0.0581], ["In", "2b", 0, 0, 0.25]], "relaxed_in": "r²SCAN", "starting_structure": "a calculated one from the Alexandria database"}, "ground_state": {"method": "r²SCAN", "program": "our DFT code", "energy_above_hull_meV_per_atom": 93, "magnetic_order": "none"}, "run_times": {"this_property": ["Our DFT code, r²SCAN single point with Bader charges (14 atoms, 484 k-points): 50 s on 4 vCPUs (Intel Xeon)."]}}